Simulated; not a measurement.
{"formula": "Ni2MnIrO8", "space_group": "Cmmm", "property": "Bader charges", "method": {"name": "r²SCAN+U (U = 2.4 eV on Ni and 1.7 eV on Mn), with Bader's analysis of the density", "program": "our DFT code", "known_error": "In our tests on over 100 crystals, our DFT code's and VASP's mean charges of an element differed by 0.01 e in the median, and by about 0.3 e at most, in perchlorates, where our DFT code's match a calculation with all the electrons."}, "notes": ["A Bader charge is not an oxidation state: in a salt it's usually smaller, and in an alloy it also counts how the atoms share the space.", "Our own script averages the atoms' charges, and gives any maximum of the density on a bond between two like atoms of a non-metal or metalloid to those atoms.", "Electrons between the atoms, as in an electride, count as an atom's unless the density has a maximum there.", "The values leave out spin–orbit coupling.", "The remaining notes are on the crystal's structure and ground state.", "r²SCAN+U can choose the wrong magnetic order, or give one to a crystal that really has none."], "caution": "The crystal's structure or ground state is in some doubt; see the notes after the results.", "structure": {"cell": {"a": 6.232, "b": 6.453, "c": 5.949}, "sites": [["Ni", "4k", 0, 0, 0.2443], ["Mn", "2b", 0.5, 0, 0], ["Ir", "2c", 0.5, 0, 0.5], ["O", "4g", 0.2068, 0, 0], ["O", "4h", 0.2052, 0, 0.5], ["O", "8n", 0, 0.3114, 0.2464]], "relaxed_in": "r²SCAN+U (U = 2.4 eV on Ni and 1.7 eV on Mn)", "starting_structure": "a calculated one from the Alexandria database"}, "values": {"mean_charges_e": {"Ni": 1.48, "Mn": 2.05, "Ir": 2.33, "O": -0.92}, "mean_basin_volumes_Å3": {"Ni": 7.9, "Mn": 6.6, "Ir": 10.5, "O": 10.9}}, "ground_state": {"method": "r²SCAN+U", "program": "our DFT code", "energy_above_hull_meV_per_atom": 98, "magnetic_order": "ferrimagnetic"}, "notes_on_the_results": {"notes": ["The remaining notes are on the crystal's structure and ground state.", "Against the structure on which the magnetic orders were first compared, the lowest one's relaxation shifts atoms by up to 0.06 Å.", "The crystal comes out as a metal with its U, which suits insulators: a U favours moments, and an order of charges or orbitals that would open a gap can be missed."]}, "run_times": {"this_property": ["Our DFT code, r²SCAN+U single point with Bader charges (12 atoms, 768 k-points, spin-polarised): 39 s on 16 vCPUs (AMD EPYC)."]}}